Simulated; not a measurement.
{"formula": "CaEuCu2Sb2", "space_group": "P-3m1", "property": "magnetic ground state among collinear orders", "method": {"name": "r²SCAN", "program": "dft", "known_error": "On compounds whose moments are Eu's in our tests, it told rightly whether a magnet has a net moment or is an antiferromagnet in 40 of 65, gave a net moment to 25 of the 51 antiferromagnets, and gave moments to all 6 that have no magnetic order. Its competing phases and elements may have used any of our builds. Put on one zero, their energies agreed within 0.13 meV per atom in nine of ten, but about one magnetic run in fifty ended in another state."}, "notes": ["The moments are spins alone, and a site's is that within a sphere whose radius is about 0.4 of its atom's shortest bond.", "The values with spin–orbit coupling rest on a further run, with no atom moved and the spins started along c. All the others leave it out.", "The polarisation is averaged over about 0.1 eV.", "Eu's filled 4f levels lie too high, and can add states of one spin at the Fermi level, so the polarisation may be far too large.", "r²SCAN puts Eu's filled 4f levels too high, which narrows the gap of a compound of divalent Eu or closes it, and its volume can be 5% too small.", "r²SCAN can choose the wrong magnetic order in a metal."], "caution": "Some of these results are doubtful; see the notes after them.", "structure": {"cell": {"a": 4.449, "c": 8.402}, "sites": [["Ca", "1a", 0, 0, 0], ["Eu", "1b", 0, 0, 0.5], ["Cu", "2d", "1/3", "2/3", 0.2446], ["Sb", "2d", "1/3", "2/3", 0.7551]], "relaxed_in": "r²SCAN", "starting_structure": "a calculated one from the Open Quantum Materials Database"}, "values": {"magnetic_order": "ferromagnetic", "kind_of_order_is_decided_in_this_method": false, "net_moment_μB_per_formula_unit": 7.02, "magnetisation_T": 0.57, "site_moments_μB": {"Eu": 6.88}, "spin_polarisation_at_fermi_level_percent": 89, "with_spin_orbit": {"sizes_of_spin_moments_μB": {"Eu": 6.85}, "net_spin_moment_μB_per_formula_unit": 7.02}, "without_it_on_the_same_k_points": {"sizes_of_spin_moments_μB": {"Eu": 6.89}, "net_spin_moment_μB_per_formula_unit": 7.04}, "list_of_orders": [{"order": "parallel spins", "energy_meV_per_magnetic_atom": 0}, {"order": "spins opposed in none of the Eu–Eu pairs at 4.45 Å and all at 8.40 Å", "energy_meV_per_magnetic_atom": 1.9}, {"order": "spins opposed in 1/3 of the Eu–Eu pairs at 4.45 Å and all at 8.40 Å", "energy_meV_per_magnetic_atom": 12.1}, {"order": "spins opposed in 2/3 of the Eu–Eu pairs at 4.45 Å and none at 8.40 Å", "energy_meV_per_magnetic_atom": 14.6}]}, "ground_state": {"method": "r²SCAN", "program": "dft", "energy_above_hull_meV_per_atom": 0}, "notes_on_the_results": {"notes": ["By their coarse meshes of k-points, the list's energies can be several meV off.", "The magnetic order is undecided, since the lowest states are too close to rank with confidence. One of them has opposed spins and no net moment, and the values are for another.", "This is the lowest state found from five collinear starts. The list's distances and energies, per Eu, are from rougher runs with fewer k-points, on the structure relaxed from parallel spins. With the full k-points, and relaxed only where that promised a gain, the best other state lies 1.5 meV per Eu higher. The list leaves out further states, from +15.0 up.", "It isn't a half-metal: the minority spin has a gap of 0.06 eV, but the Fermi level lies 0.18 eV below it.", "Spin–orbit coupling takes the ground state's density of states at the Fermi level from 0.14 to 0.31 per eV per atom."]}}